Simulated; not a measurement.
{"formula": "Cs2PoF6", "space_group": "P-3m1", "property": "refractive index and optical absorption", "method": {"name": "r²SCAN with spin–orbit coupling, by independent particles, with the shift that would give HSE06's gap without the coupling, and without excitons, local fields or phonons", "program": "dft", "known_error": "In our tests it missed 15 measured gaps of compounds of Tl, Pb or Bi by 0.4 eV on average, mostly too low, and eight refractive indices were 4% too high."}, "notes": ["Each transition is smeared by 0.1 eV, which limits how well an onset is placed.", "The remaining notes are on the crystal's structure and ground state.", "Nearly all the compounds of Po from which the hull is built are copies of like elements' compounds, so a missing competing phase is likelier than usual.", "Without spin–orbit coupling, the gap in r²SCAN of a compound of Pb, Bi or Po can be far wider than the real one, as it is in PbTe and Bi₂Te₃.", "With spin–orbit coupling a gap in r²SCAN is usually too narrow, so it needn't be nearer the real one than the gap without."], "structure": {"cell": {"a": 6.562, "c": 4.989}, "sites": [["Cs", "2d", "1/3", "2/3", 0.2981], ["Po", "1a", 0, 0, 0], ["F", "6i", 0.1596, 0.8404, 0.7694]], "relaxed_in": "r²SCAN", "starting_structure": "a guess, made by putting other elements into another crystal's structure, with its cell estimated from like compounds, by learned potentials and a fit to DFT's volumes"}, "values": {"refractive_index_at_long_wavelengths": 1.63, "electronic_permittivity": 2.65, "refractive_index_at_589_nm": 1.65, "refractive_index_at_589_nm_by_polarisation": {"across c": 1.66, "along c": 1.64}, "birefringence_at_long_wavelengths": 0.024, "birefringence_at_589_nm": 0.024, "abbe_number": 34, "onset_of_direct_absorption_at_1_per_μm_eV": 4.99, "onset_above_band_gap_eV": 0.07, "onset_of_direct_absorption_at_10_per_μm_eV": 4.99, "direct_absorption_at_589_nm_per_μm": 0, "efficiency_of_an_ideal_solar_cell_0.5_μm_thick_by_direct_absorption_percent": 0.0}, "ground_state": {"method": "r²SCAN", "program": "dft", "energy_above_hull_meV_per_atom": 0, "magnetic_order": "none"}, "notes_on_the_results": {"notes": ["Every transition is moved up by 0.91 eV, which without the coupling would make the least direct gap 6.09 eV, as in HSE06. The coupling narrows r²SCAN's least direct gap by 1.10 eV, to 4.07 eV, which the shift makes 4.99 eV. It narrows r²SCAN's band gap by 1.10 eV, and the same change turns the 6.02 eV in HSE06 into 4.92 eV.", "All polarisations reach 1 per μm together, at 4.99 eV.", "Up to 12 eV, the mean ε₂, smoothed by 0.1 eV, has peaks of 3.8 at 5.1 eV, 5.5 at 7.7 eV and 2.6 at 9.8 eV.", "Without the coupling, by the same functional and shift, absorption would reach 1 per μm at 6.09 eV, which is 0.07 eV above its band gap of 6.02 eV; the spread between polarisations would be 0.69 eV; the index at 589 nm would be 1.62; the Abbe number would be 45.7; a film's efficiency would be 0.0%."]}, "run_times": {"this_property": ["r²SCAN single point (9 atoms, 60 k-points): 6 s on 4 vCPUs (Intel Xeon).", "HSE06 single point with band energies (9 atoms, 36 k-points, bands at 3 k-points): 30 s on 16 vCPUs (Intel Xeon).", "r²SCAN+SOC single point with band energies (9 atoms, 60 k-points, with a search for the band edges over many further k-points): 61 s on 16 vCPUs (Intel Xeon).", "r²SCAN+SOC single point with independent-particle optics (9 atoms, 150 k-points, 9,600-point k-mesh for the optics, 72 empty bands): 27 min on 32 vCPUs (Intel Xeon).", "r²SCAN single point with independent-particle optics (9 atoms, 150 k-points, 9,600-point k-mesh for the optics, 36 empty bands): 2.6 min on 16 vCPUs (Intel Xeon).", "r²SCAN single point with independent-particle optics (9 atoms, 150 k-points, 36 empty bands, k·p interpolation between the k-points): 6.8 min on 4 vCPUs (Intel Xeon).", "Together these used 16 vCPU-hours."]}}